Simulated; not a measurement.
{"formula": "Cu2GaAlS4", "space_group": "I-42m", "property": "elastic stiffness", "method": {"name": "r²SCAN, from the stresses under strains of about 1% with the atoms relaxed, at 0 K", "program": "dft", "known_error": "In our tests of r²SCAN on semiconductors and insulators without moments, the bulk modulus was typically 6% from the measured one (167 crystals), and the shear modulus 4%, mostly too high (57)."}, "notes": ["The constants are the independent ones, in Voigt's notation, with x along a and y in the plane of a and b.", "The first three moduli are a polycrystal's, as Hill's means of Reuss's and Voigt's bounds, and they give the sound speeds and the Debye temperature. The hydrostatic bulk modulus is a single crystal's, in the limit of zero pressure. The minimum conductivity is Cahill's estimate of what vibrations alone would carry in the same solid fully disordered, at high temperature, and isn't the crystal's.", "An elastically stable crystal can still have unstable vibrations.", "The remaining notes are on the crystal's structure and ground state.", "r²SCAN puts Cu's and Ag's filled d levels too high, so such a compound's gap is typically 0.6 to 1.1 eV too narrow, and can close."], "values": {"bulk_modulus_GPa": 88.3, "shear_modulus_GPa": 38.1, "young_modulus_GPa": 100.0, "poisson_ratio": 0.31, "elastically_stable": true, "elastic_constants_GPa": {"C11": 121, "C12": 76.5, "C13": 70.7, "C33": 118, "C44": 51.4, "C66": 55.8}, "density_g_per_cm3": 3.96, "hydrostatic_bulk_modulus_GPa": 88.3, "bulk_modulus_bounds_GPa": [88.3, 88.3], "shear_modulus_bounds_GPa": [35.1, 41.1], "universal_anisotropy_index": 0.85, "bulk_over_shear_modulus": 2.32, "young_moduli_along_x_y_z_GPa": [63.4, 63.4, 66.9], "linear_compressibilities_along_x_y_z_per_TPa": [3.55, 3.55, 4.23], "longitudinal_sound_speed_km_per_s": 5.92, "transverse_sound_speed_km_per_s": 3.1, "mean_sound_speed_km_per_s": 3.47, "debye_temperature_K": 391, "minimum_lattice_thermal_conductivity_W_per_m_K": 0.97}, "structure": {"cell": {"a": 5.249, "c": 10.704}, "sites": [["Cu", "4d", 0, 0.5, 0.25], ["Ga", "2a", 0, 0, 0], ["Al", "2b", 0, 0, 0.5], ["S", "8i", 0.2478, 0.2478, 0.3749]], "relaxed_in": "r²SCAN", "starting_structure": "a calculated one from the Alexandria database"}, "ground_state": {"method": "r²SCAN", "program": "dft", "energy_above_hull_meV_per_atom": 13, "magnetic_order": "none"}, "notes_on_the_results": {"notes": ["The remaining notes are on the crystal's structure and ground state.", "Another structure of this formula, one from the Materials Project in space group I-4, lies 11 meV per atom below the crystal."]}, "run_times": {"this_property": ["r²SCAN relaxation in a fixed cell for the elastic constants, 2 runs (8 atoms, 147 k-points): 12 s (5 steps) and 13 s (4 steps) on 16 vCPUs (AMD EPYC).", "r²SCAN relaxation in a fixed cell for the elastic constants, 2 runs (8 atoms, 147 k-points, 4 steps): 25 to 29 s each on 4 vCPUs (AMD EPYC).", "Together these used 10 vCPU-minutes."]}}